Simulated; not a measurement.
{"step": "Al(CH3CH(CH2)CH3)2(EtCp)* → Al(CH3CH(CH2)CH3)2* + (EtCp)*", "abbreviations": {"CH3CH(CH2)CH3": "isobutyl, C4H9", "EtCp": "ethylcyclopentadienyl, C7H9"}, "face": "RuAl(110)", "about": "Part of a network of reactions for the thermal atomic layer deposition of RuAl on itself. The slab was cut from the crystal at rev-vdW-DF2's lattice (a = 2.993 Å), and is 6.3 Å thick, with its lowest 50% of atoms held and Al and Ru outermost. In rev-vdW-DF2 its surface energy is 42% above that of the lowest face that was tried, (100), at chemical potentials midway between those of the film's equilibria with its two neighbouring solids. In rev-vdW-DF2's tests of this slab with Cl, CO and an adatom, a finer k-mesh than the energies' moved an energy of adsorption by up to 0.007 eV (0.4%), a wider cell (where the site was the same) by 0.01 eV (0.6%), and more held layers by 0.05 eV (2.7%), where the percentages are of those energies' mean size. The clean slab has no moment in rev-vdW-DF2, but r²SCAN+rVV10 has a magnetic state that is 1 meV an atom lower, which isn't used.", "method": "Plane-wave PAW DFT in our DFT code. rev-vdW-DF2 made the structures and vibrations, from starts that learned potentials proposed, and r²SCAN+rVV10, optB88-vdW and RPBE are single points on those structures. optB88-vdW is close kin to rev-vdW-DF2, so their agreement shows little, and RPBE has no dispersion, so it binds large fragments too weakly. A star marks what is adsorbed. Each fragment is alone in its cell on a clean face, where a film that grows is crowded and rough. Energies are electronic, with no zero-point energy unless they say so. The slab is Al56Ru56, with its lowest 56 atoms held, in a cell of 1.77 nm² by 25 Å, with a dipole correction. Its k-mesh is 2×2 shifted for structures and 3×3 shifted for energies, which are extrapolated from a Gaussian smearing of 0.2 eV. Each energy had a search for lower electronic states. rev-vdW-DF2's also tested for a magnet, and the other methods have spin only where it found one. Wavenumbers are with the slab held still, so by the reduced mass the stretch of a bond to one of its atoms is too low, by up to about half where that atom is much the lighter. Reactants and products are each at their lowest found, and apart, from runs that aren't among those timed here. Free molecules and solids were relaxed in rev-vdW-DF2 too, in cells and meshes of their own, and each method has one cutoff for them and the slab. Atoms count as bonded within 1.22 times the sum of their covalent radii plus 0.1 Å, and hollows of different stacking aren't told apart.", "search": "The learned potential PET-MAD began 32 scans, and refined the lowest, which it also tried at 24 other places. Another learned potential climbed from 32 copies of the lowest tops. DFT tried 4 of the lowest paths, and a lower one may exist. Moves between sites and conformers are taken to be faster than the step. One calculator jumped between all these structures, which is the likely cause of any warning on its trajectory's energy.", "known_errors": ["Against 15 barriers of small molecules on Ru, Rh, Ir and NiAl, derived from measurements (three are those of functionals that match molecular beams, one of them RPBE), the mean absolute error was 0.41 eV (46% of the mean size) in rev-vdW-DF2, 0.50 (55%) in r²SCAN+rVV10, 0.35 (39%) in optB88-vdW and 0.16 (18%) in RPBE. On average rev-vdW-DF2 put the 7 from the gas 0.56 eV (77%) too low, the 5 splittings on the surface 0.29 eV (31%) too low and the 3 recombinations 0.28 eV (22%) too high. In rev-vdW-DF2, 29 differences between them of over 0.2 eV (0.87 on average) were 58% off, and 86% had the right sign. So rev-vdW-DF2 missed our pass mark (0.2 eV and 25%, with differences under 50% off and 85% right in sign). RPBE met it. Trends between faces are barely tested. No measured case had a halogen, a precursor or a large ligand, or was on Mo or a silicide.", "In all 26 whole reactions that were checked against tabulated enthalpies (of metal halides, carbonyls and RuO₄), all four methods put the way from the gaseous precursor to the film too far uphill, by a mean 1.6 to 1.9 eV a molecule (47% to 57% of the mean size). Their spread doesn't show this error, and how it's shared among the steps is unknown.", "A random 162 steps were searched again on PET-MAD alone, about three times as hard and from another seed. In rev-vdW-DF2 its top was over 0.1 eV lower (about 14% of a typical barrier) in 24, and that much higher in 11. Only 10 of the lower ones were converged saddles that lead to the products, and those were at most 0.5 eV lower.", "As a test of the program alone, VASP made r²SCAN+rVV10 single points on the same structures for 1099 steps of smaller fragments without spin. Its barriers differed from our DFT code's by a mean 0.004 eV (0.6% of their mean size), and by at most 0.03."], "outcome": "The top is a saddle that was converged on DFT's forces, with a negative curvature along its mode. DFT relaxations from its two sides gave the structures before and after it. Those could stop at 0.05 eV/Å, so either may be a shelf and no true minimum.", "top_above_the_reactants_eV": {"rev-vdW-DF2": 0.23, "r²SCAN+rVV10": 0.35, "optB88-vdW": 0.22, "RPBE": 0.06, "range": "0.29 eV, 135% of their mean size (0.13 eV without RPBE)"}, "top_above_the_free_molecule_eV": {"rev-vdW-DF2": -3.33, "r²SCAN+rVV10": -3.62, "optB88-vdW": -3.16, "RPBE": -0.4, "range": "3.22 eV, 123% of their mean size (0.46 eV without RPBE)", "signs": "agree"}, "reaction_energy_eV": {"rev-vdW-DF2": -0.34, "r²SCAN+rVV10": -0.38, "optB88-vdW": -0.3, "RPBE": -0.68, "range": "0.38 eV, 89% of their mean size (0.08 eV without RPBE)", "signs": "agree"}, "rates": {"about": "By transition-state theory, at kT/h over the highest in free energy of the top and the two sides, with no tunnelling, diffusion or count of equivalent paths. Where two fragments meet, a constant is per site, and is to be multiplied by both coverages. The adsorbate's atoms vibrate harmonically on a rigid slab, with imaginary modes and those under 50 cm⁻¹ raised to that, which understates the entropy of what is loosely bound.", "°C": [200, 300, 400], "forward": {"rev-vdW-DF2_zero_point_change_to_the_top_eV": 0.02, "rev-vdW-DF2_prefactor_over_the_top_at_300_°C_per_s": "4.0e+13", "log10_rate_constant_per_s": {"rev-vdW-DF2": [10.8, 11.4, 11.8], "r²SCAN+rVV10": [9.5, 10.3, 10.8], "optB88-vdW": [10.9, 11.5, 11.8], "RPBE": [12.7, 12.9, 13.1], "range": [3.2, 2.6, 2.3], "range_without_RPBE": [1.4, 1.2, 1.0]}}, "backward": {"rev-vdW-DF2_zero_point_change_to_the_top_eV": -0.01, "rev-vdW-DF2_prefactor_over_the_top_at_300_°C_per_s": "4.6e+12", "log10_rate_constant_per_s": {"rev-vdW-DF2": [6.7, 7.7, 8.5], "r²SCAN+rVV10": [4.9, 6.3, 7.3], "optB88-vdW": [7.2, 8.2, 8.9], "RPBE": [4.9, 6.2, 7.2], "range": [2.3, 2.0, 1.7], "range_without_RPBE": [2.3, 1.9, 1.6]}}, "from_the_gas": {"about": "Of an ideal gas that is trapped at every collision, and then either leaves or takes this step, on 15 sites a nm².", "collisions_per_site_and_s_at_10_Pa": [5300.0, 4800.0, 4400.0], "log10_chance_per_collision": {"rev-vdW-DF2": [0.0, 0.0, 0.0], "r²SCAN+rVV10": [0.0, 0.0, 0.0], "optB88-vdW": [0.0, 0.0, 0.0], "RPBE": [-3.1, -4.0, -4.5], "range": [3.1, 4.0, 4.5], "range_without_RPBE": [0.0, 0.0, 0.0]}}}, "in_rev-vdW-DF2": {"apart": {"Al(CH3CH(CH2)CH3)2(EtCp)*": "Al to 1 Al and 2 Ru; C to 1 Ru (×5); H to 1 Ru; C to 1 Al", "Al(CH3CH(CH2)CH3)2*": "Al to 2 Al and 2 Ru; C to 1 Ru", "(EtCp)*": "C to 1 Ru (×3); C to 1 Al and 1 Ru (×2)"}, "along_the_path": {"before": {"eV_against_the_top_on_the_structures_mesh": -0.08, "parting_Al1–C36_Å": 2.21, "bonded": "Al to 2 Al and 2 Ru; C to 1 Ru (×5); H to 1 Ru; C to 1 Al"}, "top": {"eV_against_the_top_on_the_structures_mesh": 0.0, "parting_Al1–C36_Å": 2.75, "bonded": "Al to 2 Al and 2 Ru; C to 1 Ru (×5); H to 1 Ru; C to 1 Al"}, "after": {"eV_against_the_top_on_the_structures_mesh": -0.5, "parting_Al1–C36_Å": 3.52, "bonded": "Al to 2 Al and 2 Ru; C to 1 Ru (×3); H to 1 Ru; C to 1 Al and 1 Ru (×3)"}}, "at_the_top": {"bonds_to_the_slab_Å": {"Al1–Ru(s)": [2.46, 2.46], "Al1–Al(s)": [2.74, 2.89], "C2–Ru(s)": [2.27], "H6–Ru(s)": [1.93], "C35–Ru(s)": [2.29], "C36–Al(s)": [2.24], "C38–Ru(s)": [2.22], "C40–Ru(s)": [2.29], "C42–Ru(s)": [2.25]}, "own_bonds_Å": {"Al1–C2": 2.45, "C2–C5": 1.54, "C5–H6": 1.15, "C5–C7": 1.52, "C5–C11": 1.53, "Al1–C15": 2.0, "C15–C18": 1.54, "C18–C20": 1.53, "C18–C24": 1.53, "C28–C32": 1.52, "C32–C35": 1.52, "C35–C36": 1.5, "C36–C38": 1.49, "C38–C40": 1.43, "C35–C42": 1.44, "C40–C42": 1.49}, "bader_charge_e": -0.16, "bader_charges_e": {"Al1": 1.88, "C2": -0.31, "C5": 0.08, "C7": 0.01, "C11": 0.02, "C15": -0.66, "C18": 0.09, "C20": 0.03, "C24": 0.01, "C28": 0.03, "C32": 0.06, "C35": -0.1, "C36": -0.47, "C38": -0.13, "C40": -0.2, "C42": -0.17}, "work_function_eV": {"clean": 4.91, "with_it": 4.17}, "d_band_centre_of_the_bonded_atoms_when_clean_eV": -0.83, "largest_move_of_a_slab_atom_Å": 0.24, "wavenumbers_cm-1": "105i 38 40 58 62 75 83 93 102 110 133 136 139 168 171 186 193 217 219 234 235 241 245 270 282 304 314 332 355 364 382 401 416 418 496 522 549 615 618 625 643 722 734 750 762 793 803 807 852 861 895 899 917 927 936 939 945 947 961 995 1003 1017 1036 1038 1040 1052 1088 1108 1141 1150 1156 1176 1186 1199 1208 1234 1257 1272 1279 1297 1302 1308 1314 1326 1341 1342 1360 1361 1362 1374 1386 1390 1416 1418 1423 1425 1426 1435 1439 1445 1446 1450 2413 2676 2750 2865 2880 2891 2892 2903 2912 2919 2922 2925 2934 2958 2959 2971 2971 2984 2988 2991 2997 2999 3001 3018 3059 3070 3086", "structure_Å": "Al1 0.00 0.00 1.92; C2 1.77 1.64 2.31; H3 1.39 1.04 3.17; H4 1.20 2.58 2.40; C5 3.22 1.97 2.75; H6 3.85 2.37 1.88; C7 3.98 0.76 3.29; H8 3.94 -0.10 2.60; H9 5.04 1.00 3.47; H10 3.53 0.44 4.25; C11 3.23 3.11 3.77; H12 2.76 4.02 3.35; H13 4.26 3.37 4.07; H14 2.67 2.82 4.67; C15 -0.34 -0.81 3.71; H16 -0.94 -0.12 4.33; H17 -1.02 -1.66 3.48; C18 0.84 -1.34 4.54; H19 1.49 -0.48 4.81; C20 0.35 -1.97 5.85; H21 1.19 -2.31 6.47; H22 -0.24 -1.26 6.44; H23 -0.29 -2.84 5.64; C24 1.69 -2.34 3.75; H25 2.52 -2.74 4.36; H26 2.14 -1.89 2.85; H27 1.08 -3.19 3.42; C28 -5.23 1.25 3.09; H29 -5.62 0.53 3.82; H30 -5.65 0.93 2.10; H31 -5.64 2.24 3.31; C32 -3.71 1.23 3.08; H33 -3.34 0.22 2.80; H34 -3.36 1.38 4.12; C35 -2.99 2.28 2.24; C36 -1.49 2.28 2.28; H37 -1.06 1.74 3.14; C38 -1.07 3.71 2.19; H39 -0.17 4.06 2.70; C40 -2.23 4.53 2.09; H41 -2.28 5.54 2.51; C42 -3.43 3.64 2.11; H43 -4.37 4.00 2.52; Al(s) 1.35 -1.63 -0.04; Al(s) -1.09 1.78 0.14; Ru(s) 1.46 0.95 0.18; Ru(s) -1.16 -0.88 -0.07; Ru(s) 3.78 2.68 -0.02; Ru(s) -3.59 2.69 0.08; Ru(s) -1.10 4.44 0.09"}}, "notes": ["Whatever has over nine atoms other than H is in a wider cell than the rest. Each energy is taken against its own cell's clean slab.", "No barrier was sought between the gas and its adsorbed state."], "notes_on_the_results": {"doubts": ["Al(CH3CH(CH2)CH3)2(EtCp)* has a ring that lies on the slab, and holds its Al by only one carbon, so it's well on the way to splitting."]}, "run_times": ["a search for a fragment's poses with the learned potential PET-MAD (155 atoms): 2,289 s on 16 vCPUs (AMD EPYC).", "a search for a step's saddles with the learned potential PET-MAD (155 atoms): 1,786 s on 16 vCPUs (AMD EPYC).", "rev-vdW-DF2 search for a saddle and its ends in our DFT code, with the learned potential PET-MAD choosing the steps, 2 runs (155 atoms): 660 to 2,499 s each on 16 vCPUs (AMD EPYC).", "rev-vdW-DF2 relaxation of a slab in our DFT code (112 atoms): 59 s on 16 vCPUs (Intel Xeon).", "rev-vdW-DF2 single point on a slab in our DFT code, with a search for lower electronic states, 3 runs (112 to 155 atoms): 43 to 1,091 s each on 16 vCPUs (AMD EPYC, Intel Xeon).", "r²SCAN+rVV10 single point on a slab in our DFT code, with a search for lower electronic states, 2 runs (112 to 155 atoms): 177 to 488 s each on 16 vCPUs (AMD EPYC, Intel Xeon).", "optB88-vdW single point on a slab in our DFT code, with a search for lower electronic states, 2 runs (112 to 155 atoms): 193 to 302 s each on 16 vCPUs (Intel Xeon).", "RPBE single point on a slab in our DFT code, with a search for lower electronic states, 2 runs (112 to 155 atoms): 69 to 145 s each on 16 vCPUs (AMD EPYC, Intel Xeon).", "searches for saddles and their ends with a learned potential, and not DFT (155 atoms): 35 s on one shared H100.", "rev-vdW-DF2 force constants of an adsorbate by finite differences in our DFT code, 8 runs (155 atoms): 795 to 2,101 s each on 16 vCPUs (AMD EPYC, Intel Xeon)."]}